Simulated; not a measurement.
{"formula": "SmAuSn", "space_group": "P6_3mc", "property": "Seebeck coefficient against doping and temperature", "of": {"carriers": "holes"}, "method": {"name": "Boltzmann equation at a constant relaxation time, on HSE06's bands without spin–orbit coupling, as our own script fitted them to its levels and r²SCAN's", "program": "Our DFT code and BoltzTraP2 26.3.1", "known_error": "In our tests on five undoped semimetals at 300 K, it had the wrong sign in two, and missed the measured coefficients by 8 to 79 μV/K, while it gave another, Fe₂VAl, a false gap of about 1 eV. In later tests with our DFT code on ScAs and WSi₂, whose bands overlap by over 1 eV, it had the right signs, and missed their small coefficients by up to 7 μV/K. Our only test on a doped crystal whose bands overlap by over 0.1 eV in r²SCAN was Cu₃SbSe₄, which is really a semiconductor, and there it missed measured coefficients by up to 370 μV/K. Those tests were with spin–orbit coupling."}, "notes": ["BoltzTraP2 interpolated the bands from 664 k-points that symmetry leaves distinct, and misses further points near the edges by about 2 meV.", "Each mass is that of one parabolic band with as many holes and the same conductivity or Seebeck coefficient. Those are of the holes alone, and count the undoped crystal's own among them.", "The values without an axis are for grains of all orientations side by side.", "While one sign of carrier conducts, the coefficient depends on how the relaxation time changes with energy, and not on its length. The second set of values has scattering in proportion to the density of states, which in doped crystals missed measurements by more, nearly always falling short, and sometimes had the wrong sign. Among undoped semimetals it had the measured sign in CoSi, NbP, NbAs, TaAs and ScAs, but on r²SCAN's bands not in Fe₂VAl.", "Doping only moves the Fermi level in the static crystal's bands, which is crude at 10²¹ per cm³. Phonon drag and polarons are left out, and whether the crystal can be so doped or so heated isn't calculated.", "The remaining notes are on the crystal's structure and ground state.", "A real form can lie above another if it is made at high pressure or temperature. DFT can also misrank two forms, as r²SCAN puts rutile above anatase, and hcp Co above bcc.", "Sm is calculated as trivalent, with its 4f electrons held in the core, so their moment and levels are left out. Its PAW file is pslibrary's, regenerated with an added f projector that was set by agreement with VASP.", "The ground state's values with spin–orbit coupling are our DFT code's without it, plus the changes that VASP finds in r²SCAN, since our DFT code can't add it with our PAW files that hold 4f electrons in the core."], "caution": "Some of these results are doubtful; see the notes after them.", "structure": {"cell": {"a": 4.712, "c": 7.588}, "sites": [["Sm", "2a", 0, 0, 0], ["Au", "2b", "1/3", "2/3", 0.1769], ["Sn", "2b", "1/3", "2/3", 0.775]], "relaxed_in": "r²SCAN", "starting_structure": "a calculated one from the Materials Project"}, "values": {"net_doping_per_cm3": [1e+18, 1e+19, 1e+20, 1e+21], "seebeck_coefficient_microvolt_per_K": {"300 K": [-16, -16, -9, null], "600 K": [-18, -17, -8, null], "900 K": [-15, -14, -5, 24]}, "seebeck_coefficient_with_scattering_by_density_of_states_microvolt_per_K": {"300 K": [110, 110, 105, null], "600 K": [97, 95, 77, null], "900 K": [71, 70, 56, -61]}, "seebeck_coefficient_by_axis_microvolt_per_K": {"a": {"300 K": [-12, -12, -6, null], "600 K": [-10, -10, -2, null], "900 K": [-5, -5, 2, 13]}, "c": {"300 K": [-41, -40, -28, null], "600 K": [-60, -58, -40, null], "900 K": [-66, -64, -46, 65]}}, "conductivity_over_relaxation_time_1e18_per_ohm_m_s": {"300 K": [47, 47, 45, null], "600 K": [50, 50, 49, null], "900 K": [54, 54, 53, 75]}, "conductivity_over_relaxation_time_by_axis_1e18_per_ohm_m_s": {"a": {"300 K": [61, 61, 59, null], "600 K": [63, 63, 63, null], "900 K": [68, 68, 68, 90]}, "c": {"300 K": [20, 20, 18, null], "600 K": [22, 22, 21, null], "900 K": [25, 25, 24, 45]}}, "undoped_seebeck_coefficient_microvolt_per_K": {"300 K": -16, "600 K": -18, "900 K": -15}, "undoped_seebeck_coefficient_with_scattering_by_density_of_states_microvolt_per_K": {"300 K": 110, "600 K": 97, "900 K": 71}, "undoped_seebeck_coefficient_by_axis_microvolt_per_K": {"a": {"300 K": -12, "600 K": -10, "900 K": -5}, "c": {"300 K": -41, "600 K": -60, "900 K": -66}}, "undoped_conductivity_over_relaxation_time_1e18_per_ohm_m_s": {"300 K": 47, "600 K": 50, "900 K": 54}, "undoped_conductivity_over_relaxation_time_by_axis_1e18_per_ohm_m_s": {"a": {"300 K": 61, "600 K": 64, "900 K": 68}, "c": {"300 K": 21, "600 K": 22, "900 K": 25}}, "undoped_carriers_of_each_sign_per_cm3": {"300 K": 1.9e+20, "600 K": 2.1e+20, "900 K": 2.6e+20}, "fermi_level_below_the_valence_band_top_eV": {"300 K": [0.66, 0.67, 0.69, null], "600 K": [0.7, 0.7, 0.73, null], "900 K": [0.74, 0.74, 0.77, 1.21]}, "conductivity_mass_in_electron_masses": {"300 K": [0.14, 0.14, 0.15, null], "600 K": [0.15, 0.15, 0.16, null], "900 K": [0.16, 0.16, 0.17, 0.38]}, "seebeck_mass_in_electron_masses": {"300 K": [0.16, 0.16, 0.17, null], "600 K": [0.17, 0.17, 0.17, null], "900 K": [0.17, 0.17, 0.17, 0.27]}, "highest_power_factor_over_relaxation_time_1e10_W_per_m_K2_s": {"300 K": 0.69, "600 K": 1.6, "900 K": 4.2}, "doping_at_that_power_factor_per_cm3": {"300 K": 4e+20, "600 K": 4e+20, "900 K": 1e+21}, "seebeck_coefficient_at_that_power_factor_microvolt_per_K": {"300 K": 11, "600 K": 17, "900 K": 24}, "overlap_of_these_bands_eV": 0.72}, "ground_state": {"method": "r²SCAN", "program": "our DFT code", "energy_above_hull_meV_per_atom": 34, "magnetic_order_without_4f_moments": "none"}, "notes_on_the_results": {"notes": ["The bands are r²SCAN's, corrected by a fit to HSE06's own levels at 78 k-points. Near the edges the fit misses a point that is left out of it by about 19 meV, on average.", "The bands have an overlap of 0.72 eV, against an overlap of 0.62 eV in r²SCAN. A narrow gap or an overlap can change much with the method, and these results with it. The 4f electrons of Sm are held in the core. That leaves out their moments, which would scatter the carriers, and their levels, which may lie in the gap and trap them.", "Within 0.3 eV of their top, the valence bands have maxima at a point near k = (0, 0, 0.12) (2 valleys, shared by 2 bands). Here k is in the reciprocal axes of the conventional cell. Valleys with a barrier of under 15 meV between them count as one.", "These bands leave out spin–orbit coupling, which our DFT code can't give with the PAW files that we made to hold 4f in the core. It would change the coefficient wherever it splits or moves a band's edge, and may well split the holes', which several bands share. In VASP's r²SCAN, the bands have an overlap of 0.60 eV with it, and an overlap of 0.62 eV without.", "If the real crystal has a gap, even HSE06 may leave it too narrow or closed, since the structure was relaxed without one, which can move the bonds that set it.", "The undoped crystal's own electrons and holes change the coefficient by 10 μV/K or more up to 10²⁰ per cm³ at 300 K, up to 10²⁰ at 600 K and up to 10²⁰ at 900 K, and the second set's often at heavier doping and lower temperature too. Those values, of which some even have their sign reversed, hang on the overlap, and on giving electrons and holes the same relaxation time.", "The undoped values hang on the overlap, and the coefficient above all on the assumption that electrons and holes have the same relaxation time. At 300, 600 and 900 K the two sets disagree even in its sign, so the bands alone don't settle it.", "A null Seebeck coefficient at one doping is where the Fermi level would lie over 0.5 eV beyond the overlap, which wasn't calculated.", "The highest power factor is sought among the dopings of 10¹⁷ to 10²¹ per cm³ that give the coefficient the carriers' own sign, and leave the Fermi level within 0.5 eV of the overlap. At 900 K it is still rising at one of those limits. At 300, 600 and 900 K its coefficient is under 100 μV/K in size, so the carriers' own conduction of heat would leave a poor thermoelectric.", "The remaining notes are on the crystal's structure and ground state.", "The crystal lies 34 meV per atom above another structure of this formula, one from the Materials Project in space group F-43m."]}, "run_times": {"this_property": ["Our DFT code, r²SCAN single point with band energies, 5 runs (6 atoms, 486 k-points): from 9 s (bands at 10 k-points) to 29 s (bands at 179 k-points) on 4 vCPUs (AMD EPYC), summing to 80 s.", "Our DFT code, r²SCAN single point with band energies, 2 runs (6 atoms, 486 k-points): 12 s (bands at 244 k-points) and 15 s (bands at 245 k-points) on 16 vCPUs (AMD EPYC).", "Gaussian-process model of a hybrid's correction to the bands, 4 runs: 2 s each on 4 vCPUs, summing to 8 s.", "Our DFT code, HSE06 single point with band energies, 3 runs (6 atoms, 75 k-points, light settings): from 2.6 min (bands at 20 k-points) to 4.0 min (bands at 28 k-points) on 16 vCPUs (AMD EPYC), summing to 9.7 min.", "BoltzTraP2, band interpolation and Boltzmann transport (6 atoms, 10 bands, 664 irreducible k-points): 31 s on 4 vCPUs (Intel Xeon).", "BoltzTraP2, band interpolation and search for valleys (6 atoms, 10 bands, 664 irreducible k-points): 25 s on 4 vCPUs (Intel Xeon).", "Together these used 2.9 vCPU-hours."]}}